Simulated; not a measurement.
{"defect": "interstitial O", "place": "0.3 Å into the amorphous HfO₂ from interface 2, amorphous In₂O₃ over amorphous HfO₂", "stack": "amorphous HfO₂ on amorphous In₂O₃", "series": ["interstitial O in a stack of amorphous HfO₂ on amorphous In₂O₃, by its depth at interface 2, amorphous In₂O₃ over amorphous HfO₂"], "model": "The clean cell has 250 atoms and is 11.0 × 11.0 Å in the plane. It repeats 14 Å of amorphous In₂O₃ and 12 Å of amorphous HfO₂, with no vacuum. The periodic stack has 14 Å of amorphous In₂O₃ and 12 Å of amorphous HfO₂, with two abrupt interfaces and no hydrogen. Both glasses were melted and quenched together, with walls to keep their cations from mixing, on the learned potential NEP89, and then annealed on the learned potential PET-MAD, while a restraint kept the layers from polarising along the normal. This one was chosen from 8 that r²SCAN relaxed, by their energies, gaps, built-in fields and odd coordinations. r²SCAN aged it by keeping whichever of 420 local disturbances lowered it without ordering the glass further, and relaxed its atoms and its period at a fixed area. It is one model of many possible local structures.", "method": "Plane-wave PAW DFT in our DFT code, with waves that fade out about a cutoff of 510 eV and end at 561, the one k-point (¼, ¼, ¼) and 0.01 eV of Gaussian smearing. The meta-GGA r²SCAN and the screened hybrid HSE06 each relaxed all the atoms, at a fixed lattice. The learned potential PET-MAD, which knows no charge, relaxed 76 starts near this site and proposed 32 forms. Rough neutral single points, and then the relaxed states' orbitals, suggested which charges could be stable with the Fermi level between about -0.2 and 3.6 eV on HSE06's scale below. No charge past ±4 was tried, nor past ±2 in a cell that differs from the clean one only by an O atom or an added H. r²SCAN relaxed the likeliest forms, and some that were built by rule, with the charge +2, +1, 0, −1 or −2. In each charge that it held, it also relaxed any new form among the lowest two that another learned potential found from those forms and 32 or more distortions. That search had two rounds, whose starts and forms are counted together, repeats included. The second had more and other distortions, and handed up to twice as many forms to r²SCAN. HSE06 relaxed the lowest of them and further starts, with the charge +2, +1, 0, −1 or −2. Each charge's lowest state was then solved again, in every functional, with a free spin and a search for lower electronic states. A charge counts only if it stays at the defect. Its periodic images are removed by this study's own solution of Komsa and Pasquarello's model, with a Gaussian charge and a fitted dipole between layers of calculated permittivity, lined up at the far atoms. As a check, HSE06 relaxed each state again in a cell of twice the area, without that search. A layer's band edges are calculated apart, in the same functional on a k-mesh, and lined up by the potential at its inner atoms. They are the bulk material's, and lack a thin layer's confinement, though a monolayer's are those of the lone sheet. A crystal's have r²SCAN's shift from spin–orbit coupling, which nothing else has, and a glass's lie in the tails of its bands. No energy has vibrations or temperature.", "known_errors": "Against 10 measured levels of dangling bonds at Si and SiC under SiO₂, HSE06 was 0.58 eV off on average (28% of the gap). That failed our check, as it did no better between like cases than predicting no change. On Si its +1/0 levels were on average 0.31 eV too low (28%), and its 0/−1 levels 0.13 eV too high (12%). On SiC those of a C adatom over a second-layer C, which may not be the measured centre, were 2.01 eV too high (62%). Against 46 measured levels of main-group defects in bulk crystals, placed in the middle of such stacks' channels, HSE06 gave a value for 43, and was 0.13 eV off on average (7% of the gap). That missed our marks, but beat predicting no change between like cases. Against 24 measured levels of transition metals placed likewise, HSE06 was 0.18 eV off on average (13% of the gap). That passed our check. Against 9 measured levels in insulators, which are less surely assigned, HSE06 gave a value for 7, and was 0.54 eV off on average (8% of the insulator's calculated gap), mostly too low. That missed our marks, but beat predicting no change between like cases. Against 36 measured valence offsets at insulators, HSE06 was 0.73 eV off on average (36% of their size), mostly too low. That missed our marks, but beat predicting no change between like cases. HSE06's isotropic hyperfine couplings were a median of 22% from 9 measured ones. That missed our marks, but beat predicting no change between like cases. A 4×4 k-mesh moved r²SCAN's formation energies of seven defects by up to 0.03 eV (about 1%) in a stack on Si that is 12 Å wide, and a Si vacancy's by 0.18 eV (about 5%) in one of 11 Å. The search for forms had one round unless the method says two, and it can miss a lower one, above all in a glass. After one round, a harder search put some charge over 0.1 eV lower in r²SCAN in 18 of 70 random defects, by 0.55 eV on average (19% of those formation energies) and up to 1.3. After two, a third round did so in 8 of 50 others, by 0.47 eV on average (23% of those formation energies) and up to 1.0. A state with fewer than two unpaired electrons had our DFT code's light search for lower electronic states, and its standard one lowered none of 180 such states. In 139 defects, VASP's r²SCAN levels on the same structures differed by 0.02 eV on average (0.8% of the first layer's HSE06 gap).", "notes": ["In HSE06 these atoms have left their sites in the clean stack, by up to 1.6 Å: in charge −2, O181. The energies and levels of such a charge include that rearrangement.", "In charge 0, −1 and −2 the atoms ended in different forms in HSE06 and r²SCAN, so part of their difference is one of structure.", "In a cell of twice the area, charge −1 relaxed to other bonds, which is part of its change there.", "The defect may have further levels in its own layer's wider gap, since a charge whose orbital lies in the bands of amorphous In₂O₃ can't be kept on it here.", "A level within about 1 eV of an edge of amorphous HfO₂ may be that of a carrier which the glass traps by itself, beside the defect.", "In charge −1 it lies 2.0 Å into the amorphous HfO₂ from interface 2, amorphous In₂O₃ over amorphous HfO₂.", "In charge −2 it lies 1.8 Å into the amorphous HfO₂ from interface 2, amorphous In₂O₃ over amorphous HfO₂.", "At a level outside the gap of amorphous In₂O₃, one of the two charges would in time give its carrier to those bands. It stays at the defect here, since this thin cell's gap is wider or its own atoms hold it."], "conventions": "Edges, levels and orbitals count from each functional's own valence edge of amorphous In₂O₃, where that layer comes nearest to the defect. A formation energy has the Fermi level there, and exchanges atoms with O₂ molecules. Atoms keep their numbers in the clean stack. The near atoms' places count from the defect's centre, with z across the layers. Each is at its periodic image nearest that, so a bond may cross the cell's edge. An IAO charge is an atom's charge in our DFT code's intrinsic atomic orbitals. A distortion includes any shift of whole layers against each other, which so small a cell can exaggerate.", "band_edges_eV": {"HSE06": {"amorphous In₂O₃": {"valence": 0.0, "conduction": 2.04}, "amorphous HfO₂": {"valence": 0.0, "conduction": 5.55}}, "HISS": {"amorphous In₂O₃": {"valence": 0.0, "conduction": 2.96}, "amorphous HfO₂": {"valence": -0.03, "conduction": 6.33}}, "TASK": {"amorphous In₂O₃": {"valence": 0.0, "conduction": 2.02}, "amorphous HfO₂": {"valence": 0.0, "conduction": 5.32}}, "r²SCAN": {"amorphous In₂O₃": {"valence": 0.0, "conduction": 1.12}, "amorphous HfO₂": {"valence": 0.04, "conduction": 4.48}}}, "lowest held charges as the Fermi level rises through the gap of amorphous In₂O₃": {"HSE06": ["+2", "0", "−2"], "HISS": ["+2", "0", "−2"], "TASK": ["0", "−2"], "r²SCAN": ["0", "−2"]}, "charge_transition_levels": [{"charges": "+2/+1", "eV": {"HSE06": 1.03, "HISS": 1.44, "TASK": 0.04}, "against amorphous In₂O₃": {"in the gap": ["HSE06", "HISS", "TASK"]}, "in_HSE06": {"both_charges_can_be_the_lowest": false, "mass_weighted_distortion_angstrom_root_u": 12.7, "note": "The two charges differ in their bonds, so the distortion and any relaxation energy include that rebonding, which may have a barrier.", "from the edges of amorphous In₂O₃, eV": {"over_valence": 1.03, "under_conduction": 1.0}, "from the edges of amorphous HfO₂, eV": {"over_valence": 1.04, "under_conduction": 4.52}, "eV in a cell of twice the area": 1.05}}, {"charges": "+2/0", "eV": {"HSE06": 0.68, "HISS": 1.04, "TASK": -0.08}, "against amorphous In₂O₃": {"in the gap": ["HSE06", "HISS"], "under the valence edge": ["TASK"]}, "in_HSE06": {"both_charges_can_be_the_lowest": true, "mass_weighted_distortion_angstrom_root_u": 16.6, "note": "The two charges differ in their bonds, so the distortion and any relaxation energy include that rebonding, which may have a barrier.", "from the edges of amorphous In₂O₃, eV": {"over_valence": 0.68, "under_conduction": 1.36}, "from the edges of amorphous HfO₂, eV": {"over_valence": 0.68, "under_conduction": 4.87}, "eV in a cell of twice the area": 0.72}}, {"charges": "+1/0", "eV": {"HSE06": 0.33, "HISS": 0.63, "TASK": -0.19, "r²SCAN": -0.26}, "against amorphous In₂O₃": {"in the gap": ["HSE06", "HISS"], "under the valence edge": ["TASK", "r²SCAN"]}, "in_HSE06": {"both_charges_can_be_the_lowest": false, "note": "The two charges differ in their bonds, so the distortion and any relaxation energy include that rebonding, which may have a barrier.", "from the edges of amorphous In₂O₃, eV": {"over_valence": 0.33, "under_conduction": 1.71}, "from the edges of amorphous HfO₂, eV": {"over_valence": 0.33, "under_conduction": 5.23}, "at the fixed atoms of charge +1": {"vertical_level_eV": 2.32, "relaxation_energy_eV": 1.99}, "eV in a cell of twice the area": 0.39}}, {"charges": "0/−1", "eV": {"HSE06": 2.13, "HISS": 2.66, "TASK": 1.28, "r²SCAN": 1.25}, "against amorphous In₂O₃": {"over the conduction edge": ["HSE06", "r²SCAN"], "in the gap": ["HISS", "TASK"]}, "in_HSE06": {"both_charges_can_be_the_lowest": false, "mass_weighted_distortion_angstrom_root_u": 23.8, "note": "The two charges differ in their bonds, so the distortion and any relaxation energy include that rebonding, which may have a barrier.", "from the edges of amorphous In₂O₃, eV": {"over_valence": 2.13, "under_conduction": -0.1}, "from the edges of amorphous HfO₂, eV": {"over_valence": 2.14, "under_conduction": 3.42}, "eV in a cell of twice the area": 2.06}}, {"charges": "0/−2", "eV": {"HSE06": 1.79, "HISS": 2.23, "TASK": 1.05, "r²SCAN": 1.08}, "against amorphous In₂O₃": {"in the gap": ["HSE06", "HISS", "TASK", "r²SCAN"]}, "in_HSE06": {"both_charges_can_be_the_lowest": true, "mass_weighted_distortion_angstrom_root_u": 25.8, "note": "The two charges differ in their bonds, so the distortion and any relaxation energy include that rebonding, which may have a barrier.", "from the edges of amorphous In₂O₃, eV": {"over_valence": 1.79, "under_conduction": 0.25}, "from the edges of amorphous HfO₂, eV": {"over_valence": 1.79, "under_conduction": 3.76}, "eV in a cell of twice the area": 1.79}}, {"charges": "−1/−2", "eV": {"HSE06": 1.45, "HISS": 1.81, "TASK": 0.82, "r²SCAN": 0.91}, "against amorphous In₂O₃": {"in the gap": ["HSE06", "HISS", "TASK", "r²SCAN"]}, "in_HSE06": {"both_charges_can_be_the_lowest": false, "mass_weighted_distortion_angstrom_root_u": 5.6, "from the edges of amorphous In₂O₃, eV": {"over_valence": 1.45, "under_conduction": 0.59}, "from the edges of amorphous HfO₂, eV": {"over_valence": 1.45, "under_conduction": 4.1}, "at the fixed atoms of charge −1": {"vertical_level_eV": 3.12, "relaxation_energy_eV": 1.67}, "eV in a cell of twice the area": 1.52}}], "U = E(q+1) + E(q−1) − 2E(q), in eV, by q": {"+1": {"HSE06": -0.71, "HISS": -0.8, "TASK": -0.23}, "0": {"HSE06": 1.81, "HISS": 2.02, "TASK": 1.47, "r²SCAN": 1.51}, "−1": {"HSE06": -0.68, "HISS": -0.85, "TASK": -0.46, "r²SCAN": -0.34}}, "charge_states": [{"charge": "+2", "formation_energy_eV": {"HSE06": -0.72, "HISS": -1.59}, "in_HSE06": {"net_spin_moment_mu_B": 0, "atoms": [{"atom": "O251", "bonds_angstrom": {"O77": 1.41, "O182": 1.422, "Hf151": 2.355}, "bond_angles_degrees": [70.5, 108.6, 127.7], "iao_charge": -0.01}, {"atom": "In14", "bonds_angstrom": {"O216": 2.076, "O53": 2.092, "O215": 2.136, "O54": 2.18, "O82": 2.286}, "iao_charge": 1.22, "iao_charge_in_the_clean_stack": 1.23}, {"atom": "O77", "bonds_angstrom": {"O251": 1.41, "Hf151": 2.306, "In10": 2.376, "In25": 2.383}, "bond_angles_degrees": [74.3, 88.9, 93.4, 96.2, 101.0, 162.7], "iao_charge": -0.4, "iao_charge_in_the_clean_stack": -0.82}, {"atom": "In33", "bonds_angstrom": {"O189": 2.031, "O110": 2.032, "O101": 2.095, "O92": 2.192}, "bond_angles_degrees": [81.4, 85.6, 90.6, 105.8, 126.3, 126.5], "iao_charge": 1.21, "iao_charge_in_the_clean_stack": 1.22}, {"atom": "O182", "bonds_angstrom": {"O251": 1.422, "Hf152": 2.338, "In25": 2.374, "Hf159": 2.406}, "bond_angles_degrees": [85.1, 92.2, 93.5, 95.2, 127.2, 140.6], "iao_charge": -0.42, "iao_charge_in_the_clean_stack": -0.85}, {"atom": "In36", "bonds_angstrom": {"O248": 2.047, "O114": 2.128, "O94": 2.149, "O176": 2.178, "O82": 2.224}, "iao_charge": 1.21, "iao_charge_in_the_clean_stack": 1.21}, {"atom": "O209", "bonds_angstrom": {"In28": 2.101, "In19": 2.236, "In27": 2.26, "In42": 2.274}, "bond_angles_degrees": [84.2, 93.4, 96.0, 104.1, 121.6, 143.3], "iao_charge": -0.81, "iao_charge_in_the_clean_stack": -0.81}, {"atom": "In42", "bonds_angstrom": {"O234": 2.074, "O94": 2.146, "O248": 2.177, "O189": 2.216, "O209": 2.274, "O92": 2.316}, "iao_charge": 1.23, "iao_charge_in_the_clean_stack": 1.22}], "new_bonds_angstrom": {"In33–O92": 2.19, "In35–O101": 2.46, "In42–O209": 2.27, "O77–O251": 1.41, "Hf138–O227": 2.42, "Hf151–O251": 2.36, "O182–O251": 1.42}, "broken_bonds_angstrom": {"In14–O77": 2.98, "In33–O182": 3.36, "In36–O209": 2.71, "In42–O81": 2.82}, "largest_move_of_a_host_atom_angstrom": {"within 5 Å": 0.6, "beyond": 0.43}, "included_correction_for_periodic_images_eV": 0.21, "near_atoms_angstrom": {"O182": [0.17, 0.47, 0.38], "O251": [1.29, 1.29, 0.06], "Hf152": [1.72, -1.26, 0.54], "Hf159": [-1.13, 1.1, -1.55], "O175": [0.05, -0.43, -2.32], "O184": [0.08, -1.88, 1.74], "O242": [-2.58, -0.28, -0.97], "O228": [2.45, -0.53, -1.23], "In25": [-0.85, 2.15, 1.72], "O77": [1.44, 2.26, 1.06], "O192": [-0.7, 2.85, -0.32], "O65": [0.92, -2.85, -0.49], "In33": [-2.39, -1.09, 1.91], "O62": [2.59, 0.05, 1.98], "O181": [0.58, 2.12, -2.53], "O110": [-3.06, 0.76, 1.38], "Hf168": [0.49, -2.49, -2.53], "Hf158": [1.94, 0.23, -3.11], "Hf151": [1.27, 3.43, -0.92], "O189": [-2.48, -2.77, 0.77], "In10": [3.79, 1.93, 0.96], "O101": [-1.89, -1.73, 3.84], "O53": [-0.08, 3.82, 2.74], "O234": [-4.86, -2.01, -0.31], "O92": [-4.43, -1.71, 2.41], "O215": [1.71, 5.13, 0.21], "O216": [2.02, -4.13, 3.03], "O82": [3.53, 3.67, 2.15], "In14": [1.64, 4.95, 2.34], "O176": [-5.12, 2.63, 0.81], "In42": [-4.54, -3.56, 1.03], "In19": [-3.91, -2.69, 4.21], "O54": [1.93, 4.19, 4.36], "In28": [3.88, -3.81, 3.83], "O248": [4.64, -4.71, 0.73], "O94": [-3.62, -5.5, 1.18], "O114": [-4.98, 3.84, 3.48], "In36": [5.46, 4.62, 1.58], "O209": [-5.18, -4.18, 3.12], "In27": [-4.66, 5.47, 4.86]}}, "change of HSE06's formation energy in a cell of twice the area, eV": -0.1}, {"charge": "+1", "formation_energy_eV": {"HSE06": 0.32, "HISS": -0.16, "r²SCAN": 0.8}, "in_HSE06": {"net_spin_moment_mu_B": 1, "atoms": [{"atom": "O251", "bonds_angstrom": {"O77": 1.323, "Hf151": 2.334, "Hf152": 2.483}, "bond_angles_degrees": [72.4, 121.8, 165.6], "iao_charge": -0.14}, {"atom": "O77", "bonds_angstrom": {"O251": 1.323, "Hf151": 2.309, "In10": 2.374, "In25": 2.498}, "bond_angles_degrees": [74.5, 92.5, 92.9, 97.3, 99.6, 163.1], "iao_charge": -0.27, "iao_charge_in_the_clean_stack": -0.82}, {"atom": "In10", "bonds_angstrom": {"O241": 2.067, "O72": 2.093, "O176": 2.105, "O82": 2.11, "O77": 2.374}, "iao_charge": 1.21, "iao_charge_in_the_clean_stack": 1.23}, {"atom": "O62", "bonds_angstrom": {"In16": 2.012, "Hf152": 2.068, "In43": 2.271}, "bond_angles_degrees": [103.1, 111.7, 122.8], "iao_charge": -0.8, "iao_charge_in_the_clean_stack": -0.8}, {"atom": "In14", "bonds_angstrom": {"O216": 2.071, "O53": 2.093, "O215": 2.167, "O54": 2.197, "O82": 2.232}, "iao_charge": 1.22, "iao_charge_in_the_clean_stack": 1.23}], "new_bonds_angstrom": {"O77–O251": 1.32, "Hf151–O251": 2.33, "Hf152–O251": 2.48}, "broken_bonds_angstrom": {"In10–O62": 2.81, "In14–O77": 2.98}, "largest_move_of_a_host_atom_angstrom": {"within 5 Å": 0.4, "beyond": 0.28}, "hirshfeld_spins": {"O251": 0.53, "O77": 0.3}, "hyperfine_couplings_MHz": [{"atom": "O251", "isotope": "O-17", "isotropic": -53.1, "principal_values": [-258.6, 47.8, 51.5]}, {"atom": "O77", "isotope": "O-17", "isotropic": -29.3, "principal_values": [-147.1, 26.9, 32.3]}, {"atom": "O182", "isotope": "O-17", "isotropic": -12.4, "principal_values": [-32.2, -2.8, -2.3]}, {"atom": "O228", "isotope": "O-17", "isotropic": -5.9, "principal_values": [-14.5, -1.7, -1.5]}], "localised_orbitals": [{"eV": 1.87, "spin": "down", "filling": 0.0, "share_on_the_near_atoms": 0.92, "largest_shares": {"O251": 0.5, "O77": 0.28}}], "included_correction_for_periodic_images_eV": 0.06, "near_atoms_angstrom": {"O182": [-0.61, 0.22, 0.66], "O251": [1.45, 1.33, 0.05], "Hf152": [1.64, -1.1, 0.52], "Hf159": [-1.12, 1.08, -1.4], "O175": [0.05, -0.38, -2.26], "In25": [-0.78, 2.02, 1.74], "O228": [2.49, -0.41, -1.26], "O184": [0.39, -2.13, 1.84], "O65": [0.79, -2.7, -0.57], "In33": [-2.16, -0.97, 1.67], "O242": [-2.68, -0.29, -1.1], "O77": [1.6, 2.23, 1.01], "O192": [-0.63, 2.88, -0.28], "O62": [2.52, -0.02, 2.05], "O181": [0.59, 2.12, -2.51], "Hf168": [0.31, -2.43, -2.58], "Hf158": [1.93, 0.25, -3.12], "Hf151": [1.3, 3.43, -0.94], "In16": [1.3, 0.12, 3.65], "O72": [3.25, 2.9, -0.88], "O53": [0.02, 3.66, 2.73], "In10": [3.97, 2.1, 0.92], "O241": [4.78, 0.31, 0.3], "In43": [4.61, -0.9, 2.17], "O215": [1.71, 5.21, 0.22], "O82": [3.59, 3.75, 2.18], "In14": [1.68, 4.89, 2.36], "O216": [2.18, -4.26, 3.14], "O176": [-5.05, 2.79, 0.83], "O54": [1.98, 4.1, 4.39]}}, "change of HSE06's formation energy in a cell of twice the area, eV": -0.09}, {"charge": "0", "formation_energy_eV": {"HSE06": 0.64, "HISS": 0.48, "r²SCAN": 0.53}, "in_HSE06": {"net_spin_moment_mu_B": 0, "atoms": [{"atom": "O251", "bonds_angstrom": {"O182": 1.435, "Hf152": 2.175, "Hf159": 2.186}, "bond_angles_degrees": [100.3, 110.1, 149.6], "iao_charge": -0.43}, {"atom": "Hf159", "bonds_angstrom": {"O178": 2.035, "O242": 2.079, "O175": 2.089, "O192": 2.141, "O251": 2.186, "O221": 2.218, "O181": 2.276}, "iao_charge": 1.58, "iao_charge_in_the_clean_stack": 1.6}, {"atom": "O182", "bonds_angstrom": {"O251": 1.435, "In25": 2.117, "In33": 2.259}, "bond_angles_degrees": [107.2, 116.8, 120.9], "iao_charge": -0.43, "iao_charge_in_the_clean_stack": -0.85}], "new_bonds_angstrom": {"In33–O92": 2.27, "Hf152–O251": 2.17, "Hf159–O251": 2.19, "O182–O251": 1.43}, "broken_bonds_angstrom": {"Hf159–O182": 3.0}, "largest_move_of_a_host_atom_angstrom": {"within 5 Å": 0.78, "beyond": 0.2}, "included_correction_for_periodic_images_eV": 0.0, "near_atoms_angstrom": {"O251": [0.0, 0.0, 0.0], "O182": [-0.6, 0.16, 1.29], "Hf152": [1.69, -1.27, 0.51], "Hf159": [-1.17, 1.07, -1.51], "O175": [-0.04, -0.36, -2.53], "O228": [2.43, -0.39, -1.24], "O242": [-2.67, -0.27, -1.02], "In25": [-0.51, 2.22, 1.78], "O192": [-0.68, 2.79, -0.32], "O65": [0.79, -2.77, -0.64], "O184": [0.56, -2.33, 1.82], "O62": [2.49, 0.09, 1.93], "In33": [-2.46, -1.05, 1.71], "O77": [1.52, 2.64, 1.06], "O181": [0.61, 2.11, -2.47], "Hf168": [0.29, -2.4, -2.61], "Hf158": [1.91, 0.28, -3.1], "O221": [-3.01, 2.25, -1.15], "O178": [-1.91, 1.71, -3.29]}}, "change of HSE06's formation energy in a cell of twice the area, eV": -0.02, "higher_forms_without_the_electronic_search": {"HSE06": [{"eV_higher": 0.07, "net_spin_moment_mu_B": 0, "new_bonds_angstrom": {"In2–O216": 2.5, "In6–O195": 2.31, "Hf137–O181": 2.64, "Hf138–O215": 2.68, "Hf151–O251": 2.25, "Hf158–O251": 2.25, "Hf159–O251": 2.32, "Hf162–O219": 2.6, "O181–O251": 1.44}, "broken_bonds_angstrom": {"O129–Hf147": 2.92, "Hf158–O181": 3.23, "Hf159–O181": 2.98}}], "r²SCAN": [{"eV_higher": 0.07, "net_spin_moment_mu_B": 0, "new_bonds_angstrom": {"In33–O92": 2.27, "Hf152–O251": 2.16, "Hf159–O251": 2.16, "O182–O251": 1.46}, "broken_bonds_angstrom": {"In33–O184": 3.06, "Hf152–O182": 3.19}}, {"eV_higher": 0.35, "net_spin_moment_mu_B": 0, "new_bonds_angstrom": {"In25–O251": 2.17, "In33–O92": 2.27, "Hf152–O251": 2.13, "O182–O251": 1.48}, "broken_bonds_angstrom": {"In25–O182": 2.67, "In33–O184": 3.25, "Hf152–O182": 2.88}}, {"eV_higher": 0.4, "net_spin_moment_mu_B": 0, "new_bonds_angstrom": {"In2–O216": 2.38, "In33–O92": 2.26, "In33–O251": 2.22, "Hf138–O215": 2.58, "Hf152–O251": 2.16, "O182–O251": 1.46}, "broken_bonds_angstrom": {"In33–O182": 3.1, "In33–O184": 3.67}}, {"eV_higher": 0.43, "net_spin_moment_mu_B": 0, "new_bonds_angstrom": {"O77–O251": 1.49, "Hf151–O251": 2.21, "Hf152–O251": 2.35}, "broken_bonds_angstrom": {"In14–O77": 2.88, "In33–O184": 2.8}}, {"eV_higher": 0.56, "net_spin_moment_mu_B": 0, "new_bonds_angstrom": {"In16–O182": 2.26, "In25–O251": 2.22, "In33–O92": 2.35, "O80–O182": 1.47, "Hf138–O215": 2.66, "Hf152–O251": 2.09, "Hf159–O251": 2.13}, "broken_bonds_angstrom": {"In16–O80": 2.92, "In25–O80": 2.77, "In33–O184": 3.05, "Hf152–O182": 3.38, "Hf159–O182": 4.37}}, {"eV_higher": 1.17, "net_spin_moment_mu_B": 0, "new_bonds_angstrom": {"In2–O216": 2.39, "In6–O100": 2.34, "In16–O184": 2.36, "Hf138–O215": 2.19, "Hf151–O251": 2.13, "Hf152–O251": 2.22, "Hf158–O251": 2.18, "Hf168–O228": 2.42, "O228–O244": 1.49}, "broken_bonds_angstrom": {"Hf151–O215": 3.53}}]}}, {"charge": "−1", "formation_energy_eV": {"HSE06": 2.78, "HISS": 3.13, "r²SCAN": 1.78}, "in_HSE06": {"net_spin_moment_mu_B": 1, "atoms": [{"atom": "O251", "bonds_angstrom": {"Hf151": 2.122, "Hf158": 2.153, "Hf159": 2.228}, "bond_angles_degrees": [108.2, 108.5, 143.0], "iao_charge": -0.57}, {"atom": "O181", "bonds_angstrom": {"Hf151": 2.121, "Hf157": 2.148, "Hf137": 2.26}, "bond_angles_degrees": [91.2, 102.8, 165.9], "iao_charge": -0.65, "iao_charge_in_the_clean_stack": -0.84}, {"atom": "In2", "bonds_angstrom": {"O54": 2.099, "O67": 2.117, "O223": 2.144, "O73": 2.243, "O216": 2.267, "O122": 2.385}, "iao_charge": 1.25, "iao_charge_in_the_clean_stack": 1.25}, {"atom": "O79", "bonds_angstrom": {"In8": 2.087, "In48": 2.118, "In4": 2.151}, "bond_angles_degrees": [99.5, 103.9, 127.1], "iao_charge": -0.82, "iao_charge_in_the_clean_stack": -0.79}, {"atom": "In8", "bonds_angstrom": {"O57": 2.083, "O79": 2.087, "O112": 2.149, "O64": 2.322, "O96": 2.343}, "iao_charge": 1.23, "iao_charge_in_the_clean_stack": 1.21}, {"atom": "O115", "bonds_angstrom": {"In18": 2.186, "In7": 2.21, "In1": 2.218}, "bond_angles_degrees": [95.9, 110.5, 134.6], "iao_charge": -0.82, "iao_charge_in_the_clean_stack": -0.81}, {"atom": "O239", "bonds_angstrom": {"In11": 2.05, "In44": 2.134, "In5": 2.139}, "bond_angles_degrees": [95.9, 119.3, 123.6], "iao_charge": -0.84, "iao_charge_in_the_clean_stack": -0.82}, {"atom": "In46", "bonds_angstrom": {"O120": 2.039, "O97": 2.051, "O64": 2.104, "O57": 2.119, "O226": 2.123}, "iao_charge": 1.23, "iao_charge_in_the_clean_stack": 1.23}], "new_bonds_angstrom": {"In2–O216": 2.27, "In6–O195": 2.21, "In8–O64": 2.32, "In13–O174": 2.37, "In17–O57": 2.41, "In35–O101": 2.44, "In38–O225": 2.35, "In48–O122": 2.36, "Hf137–O181": 2.26, "Hf138–O215": 2.46, "Hf151–O251": 2.12, "Hf158–O251": 2.15, "Hf159–O251": 2.23, "Hf162–O219": 2.39}, "broken_bonds_angstrom": {"In2–O79": 3.02, "In8–O115": 2.52, "In8–O239": 3.11, "In46–O225": 3.36, "O129–Hf147": 3.11, "Hf137–O193": 3.06, "Hf158–O181": 3.55, "Hf159–O181": 3.17}, "largest_move_of_a_host_atom_angstrom": {"within 5 Å": 1.47, "beyond": 0.73}, "hirshfeld_spins": {"O251": 0.5, "O181": 0.4}, "hyperfine_couplings_MHz": [{"atom": "O251", "isotope": "O-17", "isotropic": -67.9, "principal_values": [-245.7, 20.8, 21.2]}, {"atom": "O181", "isotope": "O-17", "isotropic": -83.6, "principal_values": [-225.7, -13.2, -12.0]}, {"atom": "O105", "isotope": "O-17", "isotropic": -15.5, "principal_values": [-26.9, -9.7, -9.7]}, {"atom": "O228", "isotope": "O-17", "isotropic": -9.2, "principal_values": [-19.0, -4.4, -4.2]}], "localised_orbitals": [{"eV": 2.99, "spin": "down", "filling": 0.0, "share_on_the_near_atoms": 0.87, "largest_shares": {"O251": 0.42, "O181": 0.34}}], "included_correction_for_periodic_images_eV": 0.01, "near_atoms_angstrom": {"O182": [-0.37, 0.19, 0.62], "Hf152": [1.59, -1.12, 0.51], "Hf159": [-1.11, 1.08, -1.4], "O175": [-0.06, -0.38, -2.41], "O251": [0.99, 1.73, -1.76], "In33": [-2.03, -1.01, 1.49], "In25": [-0.46, 2.11, 1.69], "O228": [2.45, -0.36, -1.2], "O65": [0.72, -2.59, -0.61], "O242": [-2.63, -0.31, -1.01], "O184": [0.55, -2.24, 1.86], "O192": [-0.7, 2.91, -0.3], "O62": [2.49, 0.22, 1.91], "O77": [1.53, 2.75, 1.07], "Hf168": [0.28, -2.39, -2.62], "Hf158": [1.92, 0.3, -3.07], "Hf151": [1.27, 3.62, -0.84], "O181": [0.41, 3.49, -2.77], "Hf157": [-0.66, 2.91, -4.54], "O216": [2.03, -4.55, 3.48], "O54": [2.06, 3.81, 4.43], "Hf137": [1.35, 5.25, -3.85], "O73": [0.14, -4.08, 5.66], "O67": [3.04, -3.67, 5.94], "O223": [0.48, 4.3, 6.5], "In2": [1.93, -5.43, 5.57], "O122": [4.27, 5.27, 5.17], "In11": [-0.14, 3.24, 8.18], "In48": [4.63, -4.39, 7.08], "O96": [1.05, -4.01, 8.85], "O226": [-4.62, -1.54, 8.61], "In4": [5.18, 3.37, 7.83], "O64": [3.69, -3.23, 8.73], "O79": [3.68, 4.91, 7.94], "O97": [-4.64, -4.24, 8.35], "In7": [2.48, 1.63, 10.29], "O239": [0.3, 4.11, 9.98], "In8": [2.9, -5.21, 9.66], "In44": [-0.06, -4.83, 10.42], "In5": [-0.61, 2.6, 11.19], "In46": [5.5, -3.06, 9.79], "O115": [3.25, 3.61, 10.88], "O57": [4.6, -4.72, 10.76], "O112": [1.8, -4.95, 11.49], "O120": [5.48, -2.18, 11.63], "In1": [5.24, 4.4, 11.45], "In18": [2.21, 4.34, 12.66]}}, "change of HSE06's formation energy in a cell of twice the area, eV": -0.1, "higher_forms_without_the_electronic_search": {"r²SCAN": [{"eV_higher": 0.61, "net_spin_moment_mu_B": 1, "new_bonds_angstrom": {"In2–O216": 2.36, "In16–O184": 2.33, "Hf138–O215": 2.2, "Hf151–O251": 2.07, "Hf152–O251": 2.25, "Hf158–O251": 2.22, "Hf168–O228": 2.44}, "broken_bonds_angstrom": {"Hf151–O215": 3.36}}, {"eV_higher": 0.84, "net_spin_moment_mu_B": 1, "new_bonds_angstrom": {"In2–O216": 2.43, "In10–O251": 2.34, "Hf138–O215": 2.42, "Hf151–O251": 2.12, "Hf158–O251": 2.21, "Hf168–O228": 2.72}, "broken_bonds_angstrom": {"In33–O184": 2.83}}]}}, {"charge": "−2", "formation_energy_eV": {"HSE06": 4.23, "HISS": 4.94, "r²SCAN": 2.69}, "in_HSE06": {"net_spin_moment_mu_B": 0, "atoms": [{"atom": "O251", "bonds_angstrom": {"Hf151": 2.018, "Hf158": 2.064, "Hf159": 2.125}, "bond_angles_degrees": [109.0, 110.0, 134.8], "iao_charge": -0.73}, {"atom": "In2", "bonds_angstrom": {"O54": 2.1, "O67": 2.117, "O223": 2.142, "O216": 2.229, "O73": 2.249, "O122": 2.387}, "iao_charge": 1.25, "iao_charge_in_the_clean_stack": 1.25}, {"atom": "O79", "bonds_angstrom": {"In8": 2.081, "In48": 2.118, "In4": 2.147}, "bond_angles_degrees": [99.5, 104.1, 128.1], "iao_charge": -0.82, "iao_charge_in_the_clean_stack": -0.79}, {"atom": "In8", "bonds_angstrom": {"O79": 2.081, "O57": 2.083, "O112": 2.146, "O64": 2.31, "O96": 2.339}, "iao_charge": 1.23, "iao_charge_in_the_clean_stack": 1.21}, {"atom": "O115", "bonds_angstrom": {"In18": 2.181, "In7": 2.199, "In1": 2.215}, "bond_angles_degrees": [95.8, 110.8, 134.9], "iao_charge": -0.82, "iao_charge_in_the_clean_stack": -0.81}, {"atom": "O239", "bonds_angstrom": {"In11": 2.057, "In44": 2.134, "In5": 2.135}, "bond_angles_degrees": [95.8, 118.9, 124.2], "iao_charge": -0.85, "iao_charge_in_the_clean_stack": -0.82}, {"atom": "In24", "bonds_angstrom": {"O107": 2.067, "O202": 2.08, "O84": 2.171, "O68": 2.19, "O61": 2.405}, "iao_charge": 1.21, "iao_charge_in_the_clean_stack": 1.22}, {"atom": "O174", "bonds_angstrom": {"Hf166": 2.127, "Hf147": 2.175, "In13": 2.29}, "bond_angles_degrees": [93.5, 112.7, 122.1], "iao_charge": -0.83, "iao_charge_in_the_clean_stack": -0.8}], "new_bonds_angstrom": {"In2–O216": 2.23, "In6–O195": 2.19, "In8–O64": 2.31, "In13–O174": 2.29, "In17–O57": 2.41, "In35–O101": 2.39, "In38–O225": 2.36, "In48–O122": 2.35, "Hf137–O181": 2.09, "Hf138–O215": 2.3, "Hf151–O251": 2.02, "Hf158–O251": 2.06, "Hf159–O251": 2.12, "Hf162–O219": 2.3}, "broken_bonds_angstrom": {"In2–O79": 3.06, "In8–O115": 2.55, "In8–O239": 3.11, "In24–O174": 2.68, "In46–O225": 3.34, "O129–Hf147": 3.16, "Hf137–O193": 3.26, "Hf158–O181": 3.63, "Hf159–O181": 3.31}, "largest_move_of_a_host_atom_angstrom": {"within 5 Å": 1.64, "beyond": 0.71}, "localised_orbitals": [{"eV": 0.38, "spin": "both", "filling": 1.0, "share_on_the_near_atoms": 0.71, "largest_shares": {"O251": 0.29, "O181": 0.23, "O228": 0.09, "O244": 0.05}}], "included_correction_for_periodic_images_eV": 0.12, "near_atoms_angstrom": {"O182": [-0.39, 0.17, 0.66], "Hf152": [1.6, -1.13, 0.53], "Hf159": [-1.09, 1.06, -1.41], "O251": [0.97, 1.55, -1.59], "O175": [-0.14, -0.4, -2.5], "O65": [0.67, -2.55, -0.61], "In33": [-2.07, -1.03, 1.44], "In25": [-0.45, 2.1, 1.67], "O228": [2.45, -0.5, -1.22], "O242": [-2.64, -0.34, -0.98], "O184": [0.6, -2.28, 1.87], "O192": [-0.72, 2.91, -0.31], "O62": [2.48, 0.23, 1.91], "O77": [1.52, 2.77, 1.06], "Hf158": [1.87, 0.33, -3.0], "Hf168": [0.28, -2.39, -2.62], "Hf151": [1.25, 3.45, -0.97], "O181": [0.39, 3.65, -2.84], "O216": [2.03, -4.57, 3.48], "O54": [2.06, 3.8, 4.42], "O73": [0.14, -4.07, 5.66], "O67": [3.04, -3.67, 5.95], "O223": [0.48, 4.32, 6.5], "In2": [1.93, -5.43, 5.54], "O122": [4.27, 5.27, 5.17], "In11": [-0.14, 3.23, 8.16], "In48": [4.63, -4.4, 7.07], "Hf166": [2.02, 0.9, -9.38], "O96": [1.06, -4.01, 8.85], "In4": [5.19, 3.37, 7.83], "O64": [3.69, -3.23, 8.73], "O79": [3.7, 4.91, 7.95], "In7": [2.49, 1.62, 10.3], "O239": [0.31, 4.11, 9.96], "O68": [0.79, 2.06, -10.85], "O61": [0.53, 0.81, 11.1], "In8": [2.9, -5.2, 9.65], "In44": [-0.06, -4.83, 10.41], "In5": [-0.61, 2.61, 11.17], "O174": [2.85, 0.05, -11.14], "O115": [3.25, 3.59, 10.89], "Hf147": [4.42, -1.47, -11.06], "O57": [4.6, -4.73, 10.76], "O112": [1.8, -4.96, 11.48], "O84": [2.88, 0.97, 12.36], "O107": [-0.3, -0.54, -12.79], "In24": [1.0, 1.06, -12.79], "In13": [4.15, 1.53, -12.31], "O202": [0.64, 2.98, 12.74], "In1": [5.24, 4.4, 11.45], "In18": [2.21, 4.34, 12.65]}}, "change of HSE06's formation energy in a cell of twice the area, eV": -0.03, "higher_forms_without_the_electronic_search": {"r²SCAN": [{"eV_higher": 0.51, "net_spin_moment_mu_B": 0, "new_bonds_angstrom": {"In2–O216": 2.34, "In16–O184": 2.28, "Hf138–O215": 2.24, "Hf151–O251": 2.04, "Hf152–O251": 2.28, "Hf158–O251": 2.18, "Hf168–O228": 2.35}, "broken_bonds_angstrom": {"In2–O79": 2.69, "Hf151–O215": 3.13}}]}}], "to_add_to_HSE06's_formation_energies_eV": {"with O from amorphous HfO₂ that is in equilibrium with the element Hf": 5.2}, "charges_tried_and_not_held": {"r²SCAN": {"+2": "a hole lay in the stack's own filled states, wholly or in part"}}, "agreement_of_the_functionals": {"formation_energies_of_one_sign": "4 of 5"}, "run_times": ["r²SCAN relaxation in our DFT code, 15 runs (250 to 251 atoms): 114 to 1,348 s each on 16 vCPUs (AMD EPYC, Intel Xeon).", "search of the defect's forms with the learned potential PET-MAD, 2 runs (251 atoms): 250 to 281 s each on 16 vCPUs (AMD EPYC, Intel Xeon).", "r²SCAN single point with a search for lower states in our DFT code (250 atoms): 163 s on 32 vCPUs (AMD EPYC).", "r²SCAN rough single points on the proposed forms in our DFT code, 8 runs (251 atoms): 150 to 505 s each on 16 vCPUs (AMD EPYC, AMD EPYC 9755, Intel Xeon, Intel Xeon 6975P-C, Intel Xeon Platinum 8259CL).", "relaxations with a learned potential, and not DFT, 8 runs (251 atoms): 8 to 18 s each on one shared H100.", "r²SCAN relaxation in our DFT code, 12 runs (250 to 251 atoms): 15 to 27 s each on one H100.", "r²SCAN single point with a search for lower states in our DFT code, 7 runs (251 atoms): 17 to 19 s each on one H100.", "HSE06 relaxation in our DFT code (250 atoms): 29 s on one H200.", "HSE06 single point with a search for lower states in our DFT code (250 atoms): 55 s on one H200.", "HSE06 relaxation in our DFT code, 11 runs (251 to 501 atoms): 22 to 166 s each on one H100.", "HSE06 single point with a search for lower states in our DFT code, 7 runs (251 atoms): 57 to 166 s each on one H100.", "HISS single point with a search for lower states in our DFT code, 5 runs (251 atoms): 80 to 105 s each on one H100.", "HISS single point with a search for lower states in our DFT code (250 atoms): 83 s on one H200.", "TASK single point with a search for lower states in our DFT code, 5 runs (251 atoms): 18 to 22 s each on one H100.", "TASK single point with a search for lower states in our DFT code (250 atoms): 154 s on 32 vCPUs (AMD EPYC).", "HSE06 relaxation in our DFT code (500 atoms): 877 s on 60 vCPUs (Intel Xeon)."]}